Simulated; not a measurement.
{"formula": "Ba2TmRuO6", "space_group": "Fm-3m", "property": "lattice thermal conductivity", "of": {"temperature_K": 600}, "method": {"name": "the phonons' Boltzmann equation with three-phonon, four-phonon and isotope scattering but none by spins, and wave-like tunnelling between branches, on forces from r²SCAN", "program": "Our DFT code, phono3py 4.13 and FourPhonon 1.3, with our own scripts for the force constants", "known_error": "In our test of r²SCAN near 300 K on 44 crystals that are bonded in three dimensions, it lay typically 13% above single crystals' measured values and 50% above polycrystals', and one in ten was off by a factor of 2. None of those was a metal or a magnet, or held hydrogen."}, "notes": ["The crystal is taken as perfectly ordered, and any mixing of its elements on one kind of site, as in a solid solution, would usually lower the conductivity, and greatly if their masses differ widely.", "The conductivity is a mean over directions, for the perfect lattice as it is at 0 K, whether or not that survives to this temperature.", "The force constants were fitted to the forces in 26 randomly displaced supercells, with Born charges found by perturbation theory in our DFT code with PBEsol+U, on the crystal as relaxed in that, with a U of 3.5 eV on Ru.", "The strongest bonds set the cubic forces' share, which says little of a loosely held atom.", "The carriers' medians are weighted by the heat that each mode carries, and that of the free path needn't be the product of the other two. These medians follow whichever modes still carry the heat, so more scattering can raise them.", "Branches are counted from the lowest at each wavevector.", "The phonons' mesh has 729 wavevectors, and a listed mode's share of the heat is that of all its equivalent wavevectors together. The modes nearest Γ also stand for the longer waves that the mesh misses, so their shares, and those of the lowest frequencies, depend on the mesh. The four-phonon rates are sampled at random, so the lifetime and share of a mode that is scattered mostly that way can be far off.", "Tunnelling between branches is in the conductivity, and is left out of the shares of the heat and of the medians.", "The 4f levels of Tm, which scatter phonons and hold heat in a real crystal, are left out.", "The heat capacity and the diffusivity too are the vibrations' alone.", "Wavevectors q are in the reciprocal axes of the conventional cell.", "Our tests of these vibrations against measurement had no crystal with a partly filled 4f shell in the core.", "The remaining notes are on the crystal's structure and ground state.", "Tm is calculated as trivalent, with its 4f electrons held in the core, so their moment and levels are left out. Its PAW file is pslibrary's, regenerated with an added f projector that was set by agreement with VASP.", "Tm's empty 4f level may really lie below the conduction band, and narrow the gap.", "r²SCAN can choose the wrong magnetic order, or give one to a crystal that really has none."], "caution": "The crystal's structure or ground state is in some doubt; see the notes after the results.", "values": {"conductivity_W_per_m_K": 3.6, "isotopically_pure_conductivity_W_per_m_K": 3.7, "conductivity_in_100_nm_grains_W_per_m_K": 2.9, "frequency_below_which_heat_is_carried_in_100_nm_grains_cm-1": {"50%": 107, "90%": 226}, "percent_of_heat_by_the_lowest_three_branches_in_100_nm_grains": 48, "lattice_thermal_diffusivity_mm2_per_s": 1.3, "isochoric_heat_capacity_MJ_per_m3_K": 2.75, "heat_carriers": {"median_free_path_nm": 11, "median_speed_km_per_s": 2.8, "median_lifetime_ps": 4.8, "percent_of_heat_capacity_that_carries_half_the_heat": 1.4}, "frequency_below_which_heat_is_carried_cm-1": {"50%": 74, "90%": 191}, "percent_of_heat_by_frequency_cm-1": {"0 to 50": 32, "50 to 100": 27, "100 to 150": 21, "150 to 200": 11, "200 to 250": 2, "250 to 300": 2, "300 to 350": 2, "over 350": 3}, "percent_of_heat_by_branch": {"1": 17, "2": 17, "3": 24, "4": 1, "5": 0, "6": 1, "7 to 30": 40}, "modes_that_carry_the_most_heat": [{"branch": 3, "at": "q = (1/9, 1/9, 1/9)", "equivalent_wavevectors": 8, "frequency_cm-1": 45, "speed_km_per_s": 5.6, "lifetime_ps": 18, "percent_of_heat": 9.7}, {"branch": 3, "at": "q = (2/9, 0, 0)", "equivalent_wavevectors": 6, "frequency_cm-1": 55, "speed_km_per_s": 5.6, "lifetime_ps": 14, "percent_of_heat": 5.3}, {"branch": 1, "at": "q = (1/9, 1/9, 1/9)", "equivalent_wavevectors": 8, "frequency_cm-1": 28, "speed_km_per_s": 3.4, "lifetime_ps": 21, "percent_of_heat": 4.4}, {"branch": 2, "at": "q = (1/9, 1/9, 1/9)", "equivalent_wavevectors": 8, "frequency_cm-1": 28, "speed_km_per_s": 3.4, "lifetime_ps": 21, "percent_of_heat": 4.4}, {"branch": 3, "at": "q = (1/3, 1/9, 1/9)", "equivalent_wavevectors": 24, "frequency_cm-1": 83, "speed_km_per_s": 4.3, "lifetime_ps": 5.3, "percent_of_heat": 3.6}, {"branch": 3, "at": "q = (2/9, 2/9, 0)", "equivalent_wavevectors": 12, "frequency_cm-1": 72, "speed_km_per_s": 4.9, "lifetime_ps": 6.7, "percent_of_heat": 3.2}, {"branch": 2, "at": "q = (1/3, 1/9, 1/9)", "equivalent_wavevectors": 24, "frequency_cm-1": 48, "speed_km_per_s": 2.8, "lifetime_ps": 8.6, "percent_of_heat": 2.5}, {"branch": 2, "at": "q = (2/9, 0, 0)", "equivalent_wavevectors": 6, "frequency_cm-1": 28, "speed_km_per_s": 3.0, "lifetime_ps": 22, "percent_of_heat": 2.4}], "heat_capacity_weighted_anharmonic_linewidth_percent_of_frequency": 3.8, "cubic_forces_at_classical_thermal_displacements_percent_of_harmonic": 22, "four_phonon_percent_of_heat_carrying_phonons_scattering": 20, "tunnelling_percent_of_conductivity": 10}, "structure": {"cell": {"a": 8.291}, "sites": [["Ba", "8c", 0.25, 0.25, 0.25], ["Tm", "4a", 0, 0, 0], ["Ru", "4b", 0.5, 0.5, 0.5], ["O", "24e", 0.2637, 0, 0]], "relaxed_in": "r²SCAN", "starting_structure": "a calculated one from the Materials Project"}, "ground_state": {"method": "r²SCAN", "program": "our DFT code", "energy_above_hull_meV_per_atom": 0, "magnetic_order_without_4f_moments": "antiferromagnetic"}, "notes_on_the_results": {"notes": ["The forces are those of the antiferromagnetic state that was calculated, at 0 K. Its spins then have less symmetry than the crystal, so the fit averages the force constants over their domains, and misses the harmonic forces by 1.6%. Heat that the spins carry is left out, and so is their scattering of phonons. That scattering would lower the lattice's part, above all where the spins are disordered. In our test at 300 K, MnF₂, MnO and MnTe, and NiO and Fe₂O₃ with a U, came out at 0.7 to 1.4 times their measured conductivities, but Cr₂O₃ at 3.4 times.", "The conductivity would be 28% higher without four-phonon scattering, and unchanged in the relaxation-time approximation.", "Our own correction for the longest sound waves, which phono3py's mesh samples poorly, gives 12% of the conductivity.", "The grains' walls are taken to scatter every phonon. The conductivity in grains includes 0.36 W/(m K) of tunnelling, which was calculated again with the walls' scattering added to the modes' widths.", "Tunnelling isn't calculated again for the mean values without four-phonon scattering and with one isotope of each element, but is held at 0.36 W/(m K).", "By the fitted force constants, the lowest optical mode at Γ is 98 cm⁻¹, with 100% of its kinetic energy on O; and the lowest mode of the waves that double the cell, at L, is 83 cm⁻¹, moving the atoms mostly across the wavevector, with 79% of its kinetic energy on Ba and 19% on Tm. A mode can be low because its atoms are heavy, so these shares needn't show which atom is held most loosely.", "A separate calculation of its harmonic spectrum, by frozen waves, found no imaginary mode at its own wavevectors.", "The remaining notes are on the crystal's structure and ground state.", "Without a U, the gap in r²SCAN of a compound with moments on an open d shell can be several times too narrow.", "The ground state leaves out spin–orbit coupling, which is strong on Ru, and can change or remove the moments, and with them the order and any gap."]}, "run_times": {"this_property": ["Drawing of randomly displaced supercells: 1 s on 4 vCPUs (AMD EPYC).", "Our DFT code, r²SCAN single point, 30 runs (spin-polarised): from 18 s (60 atoms, 2×2×2 k-mesh) to 2.3 min (100 atoms, 12 k-points) on 16 vCPUs, summing to 23 min.", "Our DFT code, PBEsol+U single point, 2 runs (20 atoms, spin-polarised): 11 s (36 k-points) and 27 s (150 k-points) on 4 vCPUs (AMD EPYC).", "Our DFT code, PBEsol+U single point (20 atoms, 256 k-points, spin-polarised): 17 s on 16 vCPUs (AMD EPYC).", "Our DFT code, PBEsol+U relaxation (20 atoms, 64 k-points, spin-polarised, 6 steps): 42 s on 16 vCPUs (AMD EPYC).", "Our DFT code, PBEsol+U single point with band energies (20 atoms, 150 k-points, bands at 68 k-points, spin-polarised): 23 s on 16 vCPUs (AMD EPYC).", "Our DFT code, PBEsol+U single point with band energies (20 atoms, 150 k-points, bands at 12 k-points, spin-polarised): 24 s on 4 vCPUs (AMD EPYC).", "Our DFT code, PBEsol+U DFPT permittivity and Born charges with their ground state (20 atoms, 96 k-points, 384-point k-mesh for the field's response in a reduced basis, spin-polarised): 3.4 min on 16 vCPUs (AMD EPYC).", "phono3py and FourPhonon, phonon Boltzmann transport with three-phonon scattering and randomly sampled four-phonon processes, after a fit of force constants to given forces (10 atoms, 729 three-phonon q-points): 58 s on 16 vCPUs (AMD EPYC).", "Together these used 7.6 vCPU-hours."]}}